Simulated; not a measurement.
{"material": "ZnO with Al on 12.5% of the cation sites and compensating vacancies on 6.25% of the cation sites, stress-free", "series": ["ZnO with 2n Al on cation sites and n cation vacancies, in a cell of 48 formula units, stress-free: the number n changes", "ZnO with 6 X on cation sites and 3 cation vacancies, in a cell of 48 formula units, stress-free: the element X changes"], "method": "Plane-wave PAW DFT in our DFT code, with static nuclei, in a neutral periodic cell of 48 formula units, Zn39Al6O48. Structures were searched with the learned potential PET-MAD, which also proposed the steps, and relaxed on r²SCAN+rVV10's forces at the k-point (¼, ¼, ¼). Values in r²SCAN, PBEsol and LDA are each relaxed again in that functional, on its own lattice, and HSE06's are single points on the r²SCAN+rVV10 structures. Energies, gaps and charges are taken on four k-points that include Γ, after a search for lower electronic states, which also tries spin in the main method, and in the others if the gap is narrow. A gap is between the last filled and the first empty level there, a defect's included. The smooth cutoff is centred at 570 eV, or 510 eV in HSE06. The cell's size and c/a are free, and it keeps its hexagonal shape. The cations are in one fixed quasi-random arrangement. Coordinations are Hoppe's effective ones, with their weighted bond lengths. The dopants' and vacancies' sites aren't searched again in the reversed state, so it can differ in energy. Uniform reversal is a climbing elastic band on which the columns of atoms along c are held in step. The atoms are otherwise free. A barrier is its top over the starting state. That top wasn't tested for a second unstable direction, so a lower way may lie beside it. The polarisation is half the charge that a reversal moves along c, by Berry phases. Those phases, and the images' and the reversed state's energies, are at (¼, ¼, ¼). The steepest slope is the field along c at which the band's own path would run downhill throughout. Nothing is relaxed in a field, so it only estimates the intrinsic coercive field. Real films switch by nuclei and moving walls, at lower fields. The free path holds no atoms, and its barrier depends on the cell's size. It was searched with PET-MAD, on which its way between the saddles rests. The other methods have only the saddle that is highest in the main one.", "known_errors": ["The checks against measurements give mean differences, for r²SCAN+rVV10 unless another method is named. Our marks were set beforehand. A value's is in brackets, and changes between compositions or stresses have to be within 50% of their size, with 80% going the right way.", "The polarisation, against the remanent one of AlScN, AlBN, AlYN, AlGdN, GaScN and ZnMgO films: 7% off on 15 values (mark 10%); the changes are 37% off; 6 of 6 go the right way. This met our marks.", "The steepest slope of a uniform reversal's energy against its polarisation, in stress-free cells, against alloy films' coercive fields: 4.0 times as large on 9 values (mark 50%). This missed our marks. In clamped AlScN it's 6 times. Films switch by nuclei and moving walls.", "That slope's relative changes, against those of coercive fields: the changes are 39% off; 12 of 14 go the right way. This met our marks.", "Barriers have no measured values. Other dopants weren't checked, nor the effects of vacancies.", "VASP's r²SCAN+rVV10 differs by 1% on 6 barriers (of 228 meV per formula unit on average).", "In undoped crystals, on 24 barriers (of 409 meV per formula unit on average), the differences from the RPA are 3% for r²SCAN+rVV10, 4% for r²SCAN, 8% for PBEsol, 4% for LDA and 2% for HSE06.", "The free path is searched twice, the second time harder, and the lower sound one is kept. ", "Our DFT code warns that the Berry phases' mesh is coarse, but 2×2×4 k-points changed 7 polarisations by 0.2% at most.", "Another quasi-random arrangement of the dopants changed 12 uniform barriers by 4% on average, and 19 meV per formula unit at most."], "starting_state": {"r²SCAN+rVV10": {"a_A": 3.205, "c_A": 5.139, "c_over_a": 1.604, "mean_u": 0.3825, "least_and_most_buckling_of_a_column_A": [0.45, 0.72], "volume_per_cation_site_A3": 22.86, "by_element": {"Zn": {"coordination": 3.9, "bond_A": 1.961, "bader_charge_e": 1.29}, "Al": {"coordination": 4.0, "bond_A": 1.781, "bader_charge_e": 2.57}, "O": {"coordination": 3.6, "bond_A": 1.924, "bader_charge_e": -1.37}}}, "gap_eV": {"r²SCAN+rVV10": 1.35, "HSE06": 2.6}}, "uniform_reversal": {"by the layered hexagonal structure": {"motion": "Each buckled layer flattens, and buckles the other way.", "barrier_meV_per_formula_unit": {"r²SCAN+rVV10": 59.9, "r²SCAN": 70.9, "PBEsol": 68.0, "LDA": 64.6, "HSE06": 80.2}, "polarisation_uC_per_cm2": {"r²SCAN+rVV10": 83.4, "r²SCAN": 82.9, "PBEsol": 83.4, "LDA": 85.8}, "steepest_slope_as_a_field_there_and_back_MV_per_cm": {"r²SCAN+rVV10": [14.2, 12.5], "r²SCAN": [16.2, 14.5], "PBEsol": [15.4, 14.0], "LDA": [15.1, 13.7]}, "reversed_state's_energy_meV_per_formula_unit": {"r²SCAN+rVV10": -2.9, "r²SCAN": -2.9, "PBEsol": -3.7, "LDA": -4.0}, "r²SCAN+rVV10": {"anions'_mean_travel_against_the_cations_A": 1.193, "effective_charge_of_an_anion_over_that_travel_e": -1.99, "images": {"charge_switched_uC_per_cm2": [0.0, 5.3, 12.1, 22.1, 36.7, 55.1, 76.2, 104.7, 126.8, 142.8, 154.1, 161.5, 166.8], "energy_meV_per_formula_unit": [0.0, 5.2, 18.8, 37.1, 51.4, 58.0, 60.1, 56.6, 47.7, 32.4, 15.1, 2.0, -2.9], "largest_force_left_eV_per_A": 0.03}}, "top": {"r²SCAN+rVV10": {"a_A": 3.377, "c_A": 4.41, "c_over_a": 1.306, "mean_u": 0.4882, "least_and_most_buckling_of_a_column_A": [0.03, 0.22], "volume_per_cation_site_A3": 21.77, "by_element": {"Zn": {"coordination": 4.3, "bond_A": 2.009, "bader_charge_e": 1.31}, "Al": {"coordination": 4.4, "bond_A": 1.834, "bader_charge_e": 2.58}, "O": {"coordination": 4.0, "bond_A": 1.973, "bader_charge_e": -1.39}}}, "gap_eV": {"r²SCAN+rVV10": 1.62, "HSE06": 2.93}}}}, "lowest_free_path_found": {"search": "PET-MAD relaxed 10 paths, towards 1 reversed state. The one that was kept, by its r²SCAN+rVV10 top, began as the route by the layered hexagonal structure, taken by single columns. It has 18 high summits in PET-MAD, of which r²SCAN+rVV10 refined 1.", "barrier_meV_per_formula_unit": {"r²SCAN+rVV10": 36.6, "r²SCAN": 32.3, "PBEsol": 29.0, "LDA": 34.1, "HSE06": 25.8}, "PET-MAD": {"deepest_well_on_the_way_under_both_polar_states_meV_per_formula_unit": 2}, "r²SCAN+rVV10": {"barrier_eV_per_cell": 1.76, "barrier_over_the_lowest_uniform_one": 0.61, "columns_at_the_top": {"under a fifth of the way": 6, "on their way": 2, "over four fifths of the way": 16}}, "top": {"r²SCAN+rVV10": {"a_A": 3.223, "c_A": 5.174, "c_over_a": 1.605, "mean_u": 0.5405, "least_and_most_buckling_of_a_column_A": [-0.72, 0.72], "volume_per_cation_site_A3": 23.27, "by_element": {"Zn": {"coordination": 3.9, "bond_A": 1.959, "bader_charge_e": 1.3}, "Al": {"coordination": 4.0, "bond_A": 1.79, "bader_charge_e": 2.57}, "O": {"coordination": 3.6, "bond_A": 1.925, "bader_charge_e": -1.37}}}, "gap_eV": {"r²SCAN+rVV10": 1.56, "HSE06": 2.87}}}, "changes": {"from": "ZnO, stress-free", "the barrier to uniform reversal by the layered hexagonal structure, in meV per formula unit": {"r²SCAN+rVV10": -47.7, "r²SCAN": -47.9, "PBEsol": -53.7, "LDA": -59.8, "HSE06": -51.0, "methods_agree_on_the_sign": "yes"}, "the barrier on the lowest free path found, in meV per formula unit": {"r²SCAN+rVV10": -30.3, "r²SCAN": -29.6, "PBEsol": -30.8, "LDA": -33.1, "HSE06": -29.9, "methods_agree_on_the_sign": "yes"}, "the polarisation that reverses by the layered hexagonal structure, in μC/cm²": {"r²SCAN+rVV10": -2.0, "r²SCAN": -2.0, "PBEsol": -2.2, "LDA": -2.5, "methods_agree_on_the_sign": "yes"}}, "r²SCAN+rVV10_structure_at_the_top_by_the_layered_hexagonal_structure": {"cell_A": [[10.13, 0.0, 0.0], [0.0, 11.698, 0.0], [0.0, 0.0, 8.82]], "fractional_positions": {"Zn": "0.9992 0.9997 0.9719; 0.1665 0.2583 0.9529; 0.9998 0.1707 0.2218; 0.1660 0.4165 0.2283; 0.0018 0.0014 0.4724; 0.1678 0.2569 0.4950; 0.9973 0.1649 0.7239; 0.0104 0.4961 0.9491; 0.1742 0.7461 0.9775; 0.0007 0.6614 0.2207; 0.1658 0.9176 0.2177; 0.0092 0.4958 0.4956; 0.1698 0.7523 0.4680; 0.0025 0.6703 0.7235; 0.1709 0.9154 0.7270; 0.3389 0.0006 0.9748; 0.4980 0.2580 0.9958; 0.3276 0.1669 0.2181; 0.4940 0.2567 0.4468; 0.3381 0.1682 0.7253; 0.3366 0.4999 0.0001; 0.5016 0.7463 0.9696; 0.3482 0.6753 0.2434; 0.5052 0.9082 0.2384; 0.5003 0.9058 0.7038; 0.6621 0.0002 0.9705; 0.8310 0.2503 0.9678; 0.6688 0.1678 0.2229; 0.6666 0.0034 0.4721; 0.8332 0.2527 0.4765; 0.6563 0.1711 0.7201; 0.8215 0.4202 0.7256; 0.6593 0.4988 0.9853; 0.8301 0.7451 0.9642; 0.8325 0.9132 0.2199; 0.6556 0.4896 0.4526; 0.8363 0.7483 0.4763; 0.6543 0.6632 0.6910; 0.8290 0.9160 0.7226", "Al": "0.3348 0.0032 0.4700; 0.4923 0.4195 0.7320; 0.3343 0.4994 0.4596; 0.3382 0.6611 0.7060; 0.8378 0.4217 0.2186; 0.6705 0.6658 0.2420", "O": "0.9989 0.9995 0.2186; 0.1655 0.2491 0.2179; 0.9990 0.1689 0.4660; 0.1803 0.4216 0.4590; 0.0001 0.9944 0.7160; 0.1660 0.2383 0.7209; 0.9975 0.1666 0.9701; 0.1731 0.4200 0.9882; 0.9913 0.4953 0.2175; 0.1738 0.7497 0.2196; 0.0046 0.6671 0.4639; 0.1790 0.9225 0.4687; 0.9793 0.5062 0.7194; 0.1816 0.7439 0.7166; 0.0033 0.6683 0.9705; 0.1715 0.9167 0.9667; 0.3343 0.9965 0.2421; 0.4985 0.2412 0.2199; 0.3306 0.1574 0.4684; 0.4848 0.4205 0.4777; 0.3357 0.9993 0.6917; 0.4955 0.2663 0.7108; 0.3352 0.1647 0.9658; 0.4964 0.4190 0.9356; 0.3308 0.5129 0.2466; 0.5189 0.7416 0.2060; 0.3229 0.6523 0.4927; 0.4911 0.9335 0.4662; 0.3556 0.5097 0.7002; 0.4885 0.7416 0.7225; 0.3347 0.6605 0.9439; 0.4971 0.9140 0.9661; 0.6682 0.0001 0.2159; 0.8314 0.2647 0.2158; 0.6650 0.1718 0.4708; 0.8349 0.4181 0.4406; 0.6623 0.0008 0.7173; 0.8296 0.2543 0.7194; 0.6625 0.1690 0.9627; 0.8325 0.4187 0.9924; 0.6924 0.5135 0.2173; 0.8230 0.7437 0.2157; 0.6747 0.6586 0.4495; 0.8338 0.9162 0.4656; 0.6503 0.4921 0.7085; 0.8259 0.7466 0.7150; 0.6671 0.6621 0.9736; 0.8321 0.9143 0.9673"}}, "run_times": ["one route's r²SCAN+rVV10 relaxations and elastic bands in our DFT code, with starts and steps from PET-MAD (93 atoms): 683 s on 8 vCPUs (AMD EPYC 9755).", "a search for paths with PET-MAD, and its r²SCAN+rVV10 saddles in our DFT code, 2 runs (93 atoms): 2,322 to 5,616 s each on 16 vCPUs (AMD EPYC 9755).", "r²SCAN+rVV10 single points in our DFT code, with a search for lower electronic states and Bader charges (93 atoms): 583 s on 8 vCPUs (AMD EPYC 9755).", "the phases, bands and saddle relaxed again in r²SCAN, in our DFT code, with steps from PET-MAD (93 atoms): 679 s on 8 vCPUs (AMD EPYC 9755).", "r²SCAN single points in our DFT code, with a search for lower electronic states (93 atoms): 172 s on 8 vCPUs (AMD EPYC 9755).", "the phases, bands and saddle relaxed again in PBEsol, in our DFT code, with steps from PET-MAD (93 atoms): 381 s on 8 vCPUs (AMD EPYC 9755).", "PBEsol single points in our DFT code, with a search for lower electronic states (93 atoms): 94 s on 8 vCPUs (AMD EPYC 9755).", "the phases, bands and saddle relaxed again in LDA, in our DFT code, with steps from PET-MAD (93 atoms): 420 s on 8 vCPUs (AMD EPYC 9755).", "LDA single points in our DFT code, with a search for lower electronic states (93 atoms): 94 s on 8 vCPUs (AMD EPYC 9755).", "HSE06 single points in our DFT code, with a search for lower electronic states (93 atoms): 38 s on one H100.", "r²SCAN+rVV10 single points in our DFT code, with a search for lower electronic states and Berry phases (93 atoms): 205 s on 8 vCPUs (AMD EPYC 9755).", "r²SCAN single points in our DFT code, with a search for lower electronic states and Berry phases (93 atoms): 249 s on 8 vCPUs (AMD EPYC 9755).", "PBEsol single points in our DFT code, with a search for lower electronic states and Berry phases (93 atoms): 132 s on 8 vCPUs (AMD EPYC 9755).", "LDA single points in our DFT code, with a search for lower electronic states and Berry phases (93 atoms): 158 s on 8 vCPUs (AMD EPYC 9755)."]}